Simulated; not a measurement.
{"title": "The residual resistivity of Ti (hcp) with Si on sites of Ti, 6.2 for each 100 of all its sites", "composition, at.%": {"Ti": 93.8, "Si": 6.2}, "the perfect crystal": "Ti (hcp), P6_3/mmc (194)", "series": ["The residual resistivity of Ti (hcp) with Si on sites of Ti", "The residual resistivity of Ti (hcp) with defects, about 6 for each 100 of all the crystal's sites", "The residual resistivity of metals with Si on sites of the host, about 6 for each 100 of all the crystal's sites"], "method": "The Kubo–Greenwood formula, summed by our own script on the levels and velocities of plane-wave PAW DFT in VASP 6.6.1, in r²SCAN, PBEsol and LDA, all on structures that PBEsol relaxed at 400 eV on 2×2×2 k-points. Each method has one self-consistent run on each cell, on 8 other inequivalent k-points, at 400 eV, with a Gaussian smearing of 0.1 eV and the PBE PAW datasets Si and Ti_pv. The runs have no spin, and no moments were tried. A periodic cell conducts perfectly by itself, so each one's conductivity, as a mean over directions, was summed with an added scattering rate η of 0.1 to 0.5 eV (a Lorentzian's half width), and fitted to 1/(ρ + aη) + cη. The result is the cells' mean ρ, and the extrapolation is our own. The atoms are at rest, so it leaves out phonons, as well as grain boundaries, surfaces, spin–orbit coupling and localisation beyond the cell.", "structures found by": "Three supercells of different shapes each had 192 Ti sites. In each, 12 random Ti atoms were replaced by Si. Each cell was shaken and relaxed on the learned potential PET-MAD, and PBEsol then relaxed its atoms and its cell. The disorder is frozen in, and wasn't annealed. We didn't calculate whether the crystal would hold so much, or would hold it in this form, so a real film may instead have other defects, clusters or a second phase.", "our tests": "We compared about 680 of our results with about 3 defects for each 100 sites, in PBEsol, with the dilute limit by another method and program, which they needn't match exactly. In hosts with ample carriers, about 530 defects with no spin gave a median of 0.99 times that limit, with four fifths between 0.78 and 1.22 times, and all between 0.3 and 2.5. Another 70 weak scatterers, whose limit is under 5 µΩ·cm, gave 0.8 to 2.3 times, and 34 that were run with spin 0.2 to 1.9. In semimetals and other hosts with few carriers, 46 gave 0.1 to 3.3 times. That leaves out the cases that we call unresolved and ten whose guests lay in another place, and no larger amount was compared. The functionals share these errors, so their spread is no bound on them.", "lab check": "This method narrowly passed its lab check on crystals. r²SCAN (or PBEsol, for three with moments) was off by a factor of 1.32 on average, where our limit for passing is 1.35, against the measured residual resistivities of 21 crystals with 2 to 26% of vacancies or solutes. It gave 0.6 to 1.3 times the measured value, but 3.5 times for one nitride whose perfect crystal is unstable. It put in the right order all ten pairs that differ only in amount, and whose measured values differ by over 20%. None had interstitials or exchanged atoms, and none was of NiAl, TiN, Ru, Mo, Rh or Ir.", "results": {"r²SCAN": {"the residual resistivity, in µΩ·cm": 115, "the same from each cell alone, µΩ·cm": [126, 109, 112], "the same from η of 0.2 to 0.6 eV, µΩ·cm": 123, "the same for the perfect crystal, which should give zero, µΩ·cm": 4.4, "states at the Fermi level, per eV and atom": 0.86, "the perfect crystal's states there": 0.77}, "PBEsol": {"the residual resistivity, in µΩ·cm": 112, "the same from each cell alone, µΩ·cm": [120, 108, 108], "the same from η of 0.2 to 0.6 eV, µΩ·cm": 119, "the same for the perfect crystal, which should give zero, µΩ·cm": 6.5, "states at the Fermi level, per eV and atom": 0.99, "the perfect crystal's states there": 0.94}, "LDA": {"the residual resistivity, in µΩ·cm": 112, "the same from each cell alone, µΩ·cm": [119, 109, 108], "the same from η of 0.2 to 0.6 eV, µΩ·cm": 118, "the same for the perfect crystal, which should give zero, µΩ·cm": 6.9, "states at the Fermi level, per eV and atom": 1.0, "the perfect crystal's states there": 0.99}}, "the methods' range, as % of their mean": 3, "the resistivity over the number of defects for each 100 of all the sites, µΩ·cm": {"r²SCAN": 18, "PBEsol": 18, "LDA": 18}, "each element's rough share of the states at the Fermi level within the atoms' spheres, in r²SCAN, %": {"Ti": 99, "Si": 1}, "the relaxed cells, in PBEsol": {"density, g/cm³": 4.74, "the perfect crystal's density, g/cm³": 4.75, "swelling over the perfect crystal with as many sites, % by volume (unsure by 0.5 points or more)": -2.3, "the largest principal strain of any cell against the perfect crystal, at equal volumes, % (unsure by up to 2 points)": 0.5, "rms move of the atoms from their sites, Å": 0.11, "shortest and typical distance from an atom of the first element to the nearest of the second, Å": {"Si–Si": [2.91, 3.84], "Si–Ti": [2.59, 2.71], "Ti–Ti": [2.66, 2.77]}}, "the first cell": {"vectors, Å": [[11.509, -0.044, 9.119], [-5.732, -9.963, 9.139], [5.785, -9.967, -9.11]], "atoms, Å": [["Si", 0.0, -13.29, 5.76], ["Si", 5.83, -13.36, 1.26], ["Si", 5.82, -11.55, -1.23], ["Si", 4.32, -10.84, 10.28], ["Si", 5.79, -6.67, -1.12], ["Si", 10.11, -10.95, 1.26], ["Si", 10.05, -9.14, -1.23], ["Si", 2.92, -16.53, -1.13], ["Si", 7.23, -4.22, 3.41], ["Si", 1.63, -9.25, -1.12], ["Si", 11.55, -6.54, 8.01], ["Si", -1.41, -4.16, 3.44], ["Ti", 1.54, -15.74, 1.12], ["Ti", 2.89, -16.57, 3.41], ["Ti", 0.02, -13.3, 1.18], ["Ti", 1.38, -14.12, 3.53], ["Ti", 1.38, -14.12, 7.97], ["Ti", -1.41, -10.8, 5.71], ["Ti", -0.01, -11.7, 7.97], ["Ti", -2.81, -8.18, 5.76], ["Ti", -1.44, -9.07, 7.99], ["Ti", 2.91, -18.17, 1.11], ["Ti", 4.33, -19.13, 3.42], ["Ti", 4.28, -15.73, 5.68], ["Ti", 5.72, -16.71, 8.0], ["Ti", 2.89, -13.21, 1.24], ["Ti", 4.36, -14.08, 3.42], ["Ti", 2.82, -13.25, 5.71], ["Ti", 4.24, -14.22, 7.98], ["Ti", 1.44, -10.76, 1.14], ["Ti", 2.89, -11.5, 3.42], ["Ti", 1.44, -10.87, 5.74], ["Ti", 2.99, -11.64, 8.06], ["Ti", 1.51, -10.74, 10.23], ["Ti", 2.89, -11.73, 12.49], ["Ti", 0.18, -8.23, 0.96], ["Ti", 1.4, -9.15, 3.4], ["Ti", 0.04, -8.29, 5.65], ["Ti", 1.4, -9.11, 7.93], ["Ti", 0.07, -8.28, 10.27], ["Ti", 1.38, -9.16, 12.57], ["Ti", -1.54, -5.69, 5.73], ["Ti", -0.11, -6.64, 7.95], ["Ti", 4.34, -15.75, 1.09], ["Ti", 5.75, -16.68, 3.49], ["Ti", 2.92, -13.29, -3.5], ["Ti", 4.44, -13.96, -0.99], ["Ti", 7.19, -15.81, 5.73], ["Ti", 8.65, -16.62, 8.02], ["Ti", 7.17, -14.13, 3.46], ["Ti", 5.75, -13.3, 5.76], ["Ti", 7.18, -14.15, 8.05], ["Ti", 5.66, -13.28, 10.29], ["Ti", 7.19, -14.15, 12.54], ["Ti", 4.54, -10.68, -3.41], ["Ti", 4.47, -11.02, 1.08], ["Ti", 5.82, -11.7, 3.4], ["Ti", 4.36, -10.81, 5.7], ["Ti", 5.74, -11.6, 8.04], ["Ti", 5.69, -11.61, 12.52], ["Ti", 2.93, -8.46, -3.38], ["Ti", 4.43, -9.11, -1.06], ["Ti", 2.91, -8.46, 1.14], ["Ti", 4.4, -9.15, 3.38], ["Ti", 2.93, -8.36, 5.68], ["Ti", 4.33, -9.21, 8.02], ["Ti", 2.91, -8.4, 10.26], ["Ti", 4.27, -9.25, 12.51], ["Ti", 8.62, -18.28, 5.7], ["Ti", 10.09, -19.09, 7.98], ["Ti", 1.5, -5.81, 1.12], ["Ti", 2.85, -6.65, 3.44], ["Ti", 1.46, -5.81, 5.81], ["Ti", 2.88, -6.68, 8.01], ["Ti", 7.15, -15.72, 1.11], ["Ti", 8.62, -16.64, 3.41], ["Ti", -0.01, -3.31, 1.22], ["Ti", 1.4, -4.17, 3.5], ["Ti", 5.64, -13.26, -3.35], ["Ti", 7.21, -13.87, -1.04], ["Ti", 10.08, -15.81, 10.31], ["Ti", 0.04, -16.61, 3.42], ["Ti", 8.64, -13.33, 5.74], ["Ti", 10.14, -14.13, 8.03], ["Ti", 8.63, -13.34, 10.29], ["Ti", -1.4, -14.08, 3.51], ["Ti", 7.19, -10.97, 1.09], ["Ti", 8.71, -11.56, 3.45], ["Ti", 7.21, -10.85, 5.73], ["Ti", 8.67, -11.65, 8.03], ["Ti", 7.13, -10.81, 10.28], ["Ti", 8.57, -11.64, 12.53], ["Ti", 7.21, -10.77, 14.83], ["Ti", -2.9, -11.56, 8.02], ["Ti", 5.73, -8.17, -3.39], ["Ti", 7.18, -9.17, -1.26], ["Ti", 5.96, -8.24, 1.11], ["Ti", 7.18, -9.2, 3.43], ["Ti", 5.78, -8.34, 5.72], ["Ti", 7.3, -9.11, 7.98], ["Ti", 5.74, -8.43, 10.26], ["Ti", 7.25, -9.1, 12.59], ["Ti", 5.69, -8.37, 14.8], ["Ti", -4.31, -9.02, 7.99], ["Ti", 4.42, -5.76, -3.33], ["Ti", 4.32, -6.0, 1.04], ["Ti", 5.76, -6.61, 3.42], ["Ti", 4.31, -5.87, 5.71], ["Ti", 5.77, -6.68, 7.97], ["Ti", 4.32, -5.87, 10.25], ["Ti", 5.72, -6.72, 12.53], ["Ti", 10.09, -15.85, 5.76], ["Ti", 11.63, -16.61, 8.03], ["Ti", -2.78, -13.24, 5.74], ["Ti", 4.36, -4.18, -1.1], ["Ti", 2.88, -3.32, 1.15], ["Ti", 4.4, -4.25, 3.34], ["Ti", 2.99, -3.35, 5.67], ["Ti", 4.29, -4.19, 7.97], ["Ti", 8.71, -13.3, 1.24], ["Ti", 10.13, -14.23, 3.5], ["Ti", 1.45, -0.77, 1.15], ["Ti", 2.92, -1.71, 3.4], ["Ti", 7.24, -10.99, -3.45], ["Ti", 8.71, -11.52, -1.06], ["Ti", 0.01, -18.27, 1.17], ["Ti", 7.19, -9.16, -5.66], ["Ti", 11.57, -13.34, 5.77], ["Ti", 1.62, -14.08, -1.11], ["Ti", 11.51, -11.73, 3.44], ["Ti", 10.1, -10.87, 5.74], ["Ti", 11.59, -11.57, 8.02], ["Ti", 10.1, -10.84, 10.32], ["Ti", 0.03, -11.71, 3.51], ["Ti", 8.74, -8.34, -3.45], ["Ti", 8.72, -8.66, 1.07], ["Ti", 10.23, -9.25, 3.42], ["Ti", 8.67, -8.33, 5.62], ["Ti", 10.19, -9.1, 7.97], ["Ti", 8.67, -8.33, 10.3], ["Ti", -1.39, -9.09, 3.39], ["Ti", 1.43, -15.8, 5.78], ["Ti", 8.61, -6.8, -1.08], ["Ti", 7.1, -5.73, 1.13], ["Ti", 8.59, -6.69, 3.28], ["Ti", 7.3, -5.83, 5.66], ["Ti", 8.77, -6.67, 7.98], ["Ti", 7.19, -5.91, 10.23], ["Ti", 8.67, -6.56, 12.56], ["Ti", 12.94, -15.89, 5.75], ["Ti", 5.86, -3.28, 1.19], ["Ti", 5.84, -3.41, 5.67], ["Ti", 7.21, -4.16, 7.98], ["Ti", 11.52, -13.32, 1.13], ["Ti", 13.0, -14.18, 3.42], ["Ti", -1.38, -10.78, 10.28], ["Ti", 5.81, -1.75, 3.45], ["Ti", 10.1, -10.8, -3.36], ["Ti", 11.46, -11.49, -1.05], ["Ti", 12.93, -10.81, 5.72], ["Ti", 3.02, -11.56, -1.22], ["Ti", 11.43, -8.57, 1.06], ["Ti", 12.99, -9.14, 3.48], ["Ti", 11.72, -8.28, 5.91], ["Ti", 10.14, -5.89, 1.14], ["Ti", 11.53, -6.8, 3.45], ["Ti", 10.19, -5.97, 5.75], ["Ti", 10.19, -5.83, 10.28], ["Ti", -0.01, -6.56, 3.43], ["Ti", 2.9, -13.34, 10.31], ["Ti", 10.03, -4.32, 3.45], ["Ti", 8.63, -3.41, 5.66], ["Ti", 10.14, -4.16, 7.98], ["Ti", 8.72, -3.44, 10.31], ["Ti", 7.24, -0.87, 5.69], ["Ti", 8.59, -1.72, 7.99], ["Ti", 12.97, -10.88, 1.23], ["Ti", 14.49, -11.69, 3.45], ["Ti", 5.75, -18.36, 5.76], ["Ti", 12.96, -9.19, -1.14], ["Ti", 14.36, -8.33, 1.16], ["Ti", 4.34, -9.14, -5.73], ["Ti", 7.2, -15.9, 10.31], ["Ti", 14.44, -6.67, 3.51], ["Ti", 12.94, -5.79, 5.73], ["Ti", 2.78, -6.8, -1.17], ["Ti", 11.54, -3.28, 5.68], ["Ti", 1.45, -4.13, -1.12], ["Ti", 4.29, -10.86, 14.82], ["Ti", 11.51, -1.65, 7.98], ["Ti", 15.84, -10.8, 1.11], ["Ti", 5.74, -11.7, -5.71]]}, "run_times": ["relaxations with the learned potential PET-MAD, and not DFT, 4 runs (192 atoms): 23 to 35 s each on 4 vCPUs (AMD EPYC, Intel Xeon).", "PBEsol relaxation, in VASP, 8 runs (192 atoms): 510 to 6,743 s each on 32 vCPUs (AMD EPYC, Intel Xeon).", "r²SCAN single point with optical matrix elements, in VASP, 6 runs (192 atoms): 3,642 to 8,536 s each on 32 vCPUs (AMD EPYC, Intel Xeon).", "PBEsol single point with optical matrix elements, in VASP, 6 runs (192 atoms): 2,544 to 5,061 s each on 32 vCPUs (AMD EPYC, Intel Xeon).", "LDA single point with optical matrix elements, in VASP, 6 runs (192 atoms): 2,793 to 4,133 s each on 32 vCPUs (AMD EPYC)."]}